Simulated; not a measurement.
{"material": "amorphous SiO₂/largely crystalline HfO₂ with an oxide layer of 50% Sm and 50% V", "family": "dipole layers between amorphous silica and largely crystalline hafnia", "design": {"dopant": "Sm", "codopant": "V", "share": 50}, "added_cations_1e14_per_cm2": {"Sm": 3.63, "V": 3.63}, "method": "Learned potentials made this structure. NEP89 quenched the two films, and PET-MAD relaxed them, and then, with every mass set to 25 u, melted the middle of the stack at 5000 K, held it at 3200 K for 4.5 ps, cooled it to 1400 K in 9 ps and then to 100 K, and relaxed it. r²SCAN in our DFT code at 500 eV (PAW, Γ point, dipole correction) then relaxed it for up to 12 steps, towards 0.12 eV/Å. Atoms tagged 0 stayed where the potentials put them, and those tagged 2 moved as one body. The undoped stacks' and crystalline oxides' values were calculated beforehand in our DFT code, with the same PAW files. A threshold shift is the vacuum step of a blank, which is the same stack with a layer of HfO₂, less this stack's. The learned potential is poor for open 4f shells, so it melted Y in place of Sm, and only the DFT relaxation tells the two apart. There Sm is trivalent, with its 4f electrons held in the core, so their levels are left out of the gap.", "check_against_measurements": "This method missed its check: for six elements, differences between mean shifts were 0.32 V off, where 0.25 was allowed and predicting no change gives 0.44. That supports a large change's direction, and not its size. The other quantities are unchecked. No measured shift was compared for Sm. No measured shift was compared for V.", "limits": "There is no silicon channel, gate metal or fixed charge, and the layer was put at the interface by hand. The potentials have no explicit long-range electrostatics. PET-MAD's energies favour large dipoles more than r²SCAN's do, so it probably exaggerates differences between layers. The slab's free faces can set its gap. The melt's height is fixed by an assumed volume for each oxide, which the added thickness mostly repeats.", "note": "This is one small glass. Its step scatters from glass to glass by 0.6 to 1.2 V, depending on the layer, so only the mean of many is a prediction. A state's shares are as our DFT code divides it among the atoms, and another division would give other shares.", "caution": "Some of these results are doubtful; see the notes after them.", "zero_of_the_shifts": "The blank only adds HfO₂ to HfO₂, which should shift nothing, yet its vacuum step lies 0.26 ± 0.05 V from that of the stack with no layer, for an unknown cause. So the zero of these shifts is unsure by about that much, and those from the blank were mostly more negative than the measured ones. This layer's mean shift is negative from the blank and positive from the stack with no layer, so the calculation doesn't show which way it moves a threshold.", "threshold_shift_of_all_cells_V": {"mean": -0.241, "standard_error": 0.066, "cells": 127, "mean_from_the_stack_with_no_layer": 0.026}, "r2SCAN": {"vacuum_step_hafnia_less_silica_eV": -1.704, "slab_gap_eV": 2.267, "highest_filled_state_shares": {"O": 0.94, "Si": 0.01, "Hf": 0.02, "V": 0.01, "Sm": 0.02}, "lowest_empty_state_shares": {"O": 0.25, "Si": 0.0, "Hf": 0.04, "V": 0.7, "Sm": 0.01}, "threshold_shift_V": -0.219, "largest_force_left_eV_per_angstrom": 0.098, "dopants": {"Sm": {"effective_coordination_number": 5.63, "oxygen_bond_angstrom": 2.326, "share_of_its_oxygens_on_Si": 0.45, "share_of_its_oxygens_on_Hf": 0.5}, "V": {"effective_coordination_number": 3.99, "oxygen_bond_angstrom": 1.723, "share_of_its_oxygens_on_Si": 0.12, "share_of_its_oxygens_on_Hf": 0.71}}, "Si_O_Si_bridges": 42, "oxygens_on_one_Si": 12, "O_O_bonds": 0}, "structure_from_the_learned_potentials": {"cell_angstrom": [10.5, 10.5, 30.0], "elements": "O O O O O Si O Si O O O O Si O Si O Si O Si O O O O Si O Si Si Si O Si O O O Si O Si Si O Si Si O O Si O O Si O Si O O O O O O O Si Si O O O O Si O O O O O O Si O O Si O O O O Hf O Hf Hf Hf Hf O O O O O O O Hf O O O O O O Hf O Hf Hf O O O O O O Hf O O O O Hf O Hf O O O Hf O Hf O O O O Hf O O O O O Hf Hf Hf O O Hf Hf O O Hf O Hf Hf Hf V O O O O O O O O O Sm O O V O Sm Sm V O O O V O Sm", "tags": "111010001010100110011111111010010001111111010010001100111010000001000010112111222221212221211121221211112122112121212222221122122212111112112112111111111111111111111111", "positions_angstrom": [[3.445, 2.193, 9.912], [2.379, 7.755, 10.128], [6.819, 7.293, 12.699], [7.817, 4.798, 8.194], [1.661, 1.642, 11.894], [1.522, 1.25, 6.444], [5.402, 3.393, 7.937], [4.64, 0.647, 6.575], [3.664, 0.639, 13.618], [2.52, 8.545, 5.623], [4.304, 4.864, 9.925], [1.077, 5.396, 6.924], [4.181, 0.75, 9.629], [9.558, 6.74, 8.155], [8.636, 4.002, 7.038], [9.684, 0.867, 12.214], [2.594, 7.704, 11.742], [3.071, 0.876, 6.329], [10.462, 2.067, 8.797], [3.404, 8.993, 12.198], [1.271, 7.576, 12.645], [7.778, 6.714, 10.211], [5.012, 4.287, 12.394], [9.031, 3.978, 11.441], [9.474, 1.02, 9.501], [10.409, 7.544, 13.54], [4.436, 10.205, 12.541], [1.106, 8.886, 6.341], [10.22, 3.429, 12.413], [4.436, 5.568, 5.942], [0.708, 10.421, 5.881], [0.816, 2.932, 9.863], [4.964, 9.688, 5.941], [10.241, 6.297, 6.736], [1.336, 2.779, 5.838], [7.55, 0.547, 15.994], [3.855, 4.923, 11.465], [7.62, 10.441, 11.108], [2.133, 2.686, 10.757], [8.65, 1.106, 10.912], [3.585, 6.42, 12.057], [9.507, 4.866, 10.148], [2.011, 4.146, 6.47], [8.172, 2.671, 10.991], [1.316, 8.785, 7.967], [4.153, 4.334, 8.422], [3.706, 3.064, 14.833], [5.995, 3.208, 6.413], [0.04, 7.7, 5.958], [4.352, 5.691, 7.563], [9.27, 7.46, 12.334], [6.443, 3.034, 14.477], [7.597, 3.036, 6.307], [9.241, 5.176, 6.069], [2.953, 10.219, 9.473], [0.294, 1.938, 12.751], [7.955, 6.577, 11.85], [9.753, 3.099, 7.779], [5.663, 9.504, 13.306], [5.626, 4.54, 5.548], [3.855, 8.33, 7.862], [4.02, 8.399, 6.233], [4.667, 7.1, 5.496], [5.421, 1.825, 5.809], [1.115, 1.322, 7.988], [4.842, 0.391, 11.08], [2.792, 3.655, 7.823], [5.012, 0.698, 8.159], [2.661, 8.774, 8.885], [3.067, 4.83, 5.428], [2.491, 4.067, 11.524], [8.626, 5.834, 9.124], [1.773, 4.941, 16.468], [9.248, 4.154, 16.667], [2.223, 2.068, 24.57], [7.78, 0.563, 14.45], [6.055, 9.232, 17.49], [0.301, 5.463, 18.811], [7.473, 8.466, 24.143], [2.221, 5.88, 23.048], [0.472, 8.467, 24.146], [0.473, 3.215, 24.145], [7.473, 6.993, 22.755], [1.774, 10.048, 15.806], [0.472, 9.717, 22.561], [5.709, 5.586, 20.894], [0.473, 1.744, 22.756], [5.723, 7.321, 24.569], [0.473, 4.467, 22.563], [2.035, 1.567, 18.812], [9.22, 9.76, 24.517], [2.147, 3.163, 20.054], [2.148, 0.416, 20.863], [7.553, 2.99, 18.618], [9.221, 2.068, 24.569], [5.53, 8.808, 19.5], [3.973, 8.466, 24.147], [7.471, 1.743, 22.755], [2.512, 1.394, 15.025], [5.722, 5.879, 23.047], [2.172, 5.626, 20.901], [0.115, 7.789, 19.841], [6.046, 0.67, 16.64], [2.533, 8.454, 20.101], [2.222, 7.319, 24.572], [6.03, 7.899, 16.122], [5.721, 0.63, 23.045], [9.222, 7.319, 24.571], [8.066, 8.079, 19.536], [5.846, 3.07, 20.677], [3.97, 4.465, 22.564], [7.514, 4.32, 20.477], [7.472, 9.716, 22.56], [0.051, 5.683, 16.481], [3.97, 9.716, 22.562], [10.489, 2.669, 18.593], [2.22, 9.761, 24.52], [2.221, 0.63, 23.046], [0.472, 6.994, 22.756], [9.222, 0.631, 23.044], [5.722, 2.07, 24.57], [5.721, 4.511, 24.522], [3.958, 9.176, 17.267], [3.57, 5.719, 18.704], [7.472, 3.215, 24.146], [3.972, 1.743, 22.757], [9.231, 5.766, 20.903], [3.972, 6.992, 22.759], [7.47, 4.466, 22.562], [2.219, 4.51, 24.523], [5.787, 1.801, 19.164], [9.222, 5.88, 23.047], [7.381, 9.713, 20.45], [9.467, 7.226, 17.443], [5.724, 0.436, 20.968], [1.928, 6.764, 19.219], [3.997, 9.76, 20.418], [9.222, 4.509, 24.519], [3.208, 7.797, 14.998], [0.545, 9.632, 20.41], [5.723, 9.761, 24.519], [0.341, 4.151, 20.435], [4.119, 4.482, 20.286], [3.972, 3.215, 24.147], [5.129, 3.84, 14.122], [0.742, 1.806, 14.289], [0.735, 10.471, 18.566], [3.964, 0.763, 19.049], [7.899, 5.561, 18.855], [4.578, 3.343, 18.559], [8.789, 1.475, 16.673], [9.244, 10.476, 20.862], [8.114, 5.022, 12.278], [9.162, 3.22, 20.783], [3.691, 4.298, 16.817], [9.964, 8.863, 14.384], [7.175, 0.309, 18.872], [9.061, 6.759, 19.152], [2.509, 2.081, 16.968], [5.262, 7.393, 14.231], [7.891, 9.52, 13.009], [2.692, 8.645, 16.312], [10.409, 6.339, 14.62], [8.021, 9.596, 16.663], [5.06, 5.257, 15.129], [9.036, 2.826, 17.701], [1.497, 7.686, 17.21], [10.156, 9.271, 16.622]]}, "structure_after_r2SCAN": {"cell_angstrom": [10.5, 10.5, 30.0], "elements": "O O O O O Si O Si O O O O Si O Si O Si O Si O O O O Si O Si Si Si O Si O O O Si O Si Si O Si Si O O Si O O Si O Si O O O O O O O Si Si O O O O Si O O O O O O Si O O Si O O O O Hf O Hf Hf Hf Hf O O O O O O O Hf O O O O O O Hf O Hf Hf O O O O O O Hf O O O O Hf O Hf O O O Hf O Hf O O O O Hf O O O O O Hf Hf Hf O O Hf Hf O O Hf O Hf Hf Hf V O O O O O O O O O Sm O O V O Sm Sm V O O O V O Sm", "tags": "111010001010100110011111111010010001111111010010001100111010000001000010112111222221212221211121221211112122112121212222221122122212111112112112111111111111111111111111", "positions_angstrom": [[3.437, 2.178, 9.913], [2.454, 7.746, 10.125], [6.887, 7.42, 12.6], [7.817, 4.798, 8.194], [1.608, 1.631, 11.886], [1.522, 1.25, 6.444], [5.402, 3.393, 7.937], [4.64, 0.647, 6.575], [3.591, 0.63, 13.48], [2.52, 8.545, 5.623], [4.279, 4.877, 9.909], [1.077, 5.396, 6.924], [4.177, 0.744, 9.608], [9.558, 6.74, 8.155], [8.636, 4.002, 7.038], [9.633, 0.922, 12.122], [2.693, 7.672, 11.719], [3.071, 0.876, 6.329], [10.462, 2.067, 8.797], [3.671, 8.832, 12.23], [1.353, 7.658, 12.583], [7.736, 6.726, 10.146], [5.124, 4.221, 12.266], [9.012, 4.04, 11.429], [9.444, 1.037, 9.456], [10.436, 7.601, 13.371], [4.499, 10.232, 12.509], [1.106, 8.886, 6.341], [10.19, 3.475, 12.388], [4.436, 5.568, 5.942], [0.708, 10.421, 5.881], [0.81, 2.937, 9.865], [4.964, 9.688, 5.941], [10.241, 6.297, 6.736], [1.336, 2.779, 5.838], [7.429, 0.666, 15.79], [3.885, 4.856, 11.453], [7.536, 10.549, 10.998], [2.122, 2.658, 10.754], [8.591, 1.187, 10.83], [3.597, 6.338, 12.068], [9.532, 4.915, 10.15], [2.011, 4.146, 6.47], [8.147, 2.758, 10.932], [1.316, 8.785, 7.967], [4.153, 4.334, 8.422], [3.8, 3.077, 14.638], [5.995, 3.208, 6.413], [0.04, 7.7, 5.958], [4.352, 5.691, 7.563], [9.351, 7.511, 12.126], [6.582, 3.101, 14.454], [7.597, 3.036, 6.307], [9.241, 5.176, 6.069], [2.939, 10.219, 9.482], [0.229, 1.974, 12.711], [7.989, 6.651, 11.766], [9.753, 3.099, 7.779], [5.737, 9.685, 13.363], [5.626, 4.54, 5.548], [3.855, 8.33, 7.862], [4.02, 8.399, 6.233], [4.667, 7.1, 5.496], [5.421, 1.825, 5.809], [1.115, 1.322, 7.988], [4.859, 0.376, 11.04], [2.792, 3.655, 7.823], [5.012, 0.698, 8.159], [2.661, 8.774, 8.885], [3.067, 4.83, 5.428], [2.523, 4.007, 11.557], [8.626, 5.834, 9.124], [1.598, 5.099, 16.212], [9.092, 4.127, 16.374], [2.07, 2.31, 24.286], [7.889, 0.833, 14.303], [5.993, 9.26, 17.319], [0.147, 5.656, 18.536], [7.32, 8.707, 23.859], [2.068, 6.121, 22.764], [0.319, 8.708, 23.862], [0.32, 3.457, 23.861], [7.32, 7.234, 22.471], [1.782, 10.184, 15.612], [0.319, 9.959, 22.277], [5.571, 5.819, 20.611], [0.32, 1.986, 22.472], [5.57, 7.562, 24.285], [0.32, 4.709, 22.279], [1.937, 1.799, 18.602], [9.067, 10.001, 24.233], [2.027, 3.403, 19.838], [2.007, 0.659, 20.596], [7.433, 3.137, 18.391], [9.068, 2.31, 24.285], [5.39, 8.947, 19.355], [3.82, 8.707, 23.862], [7.318, 1.984, 22.471], [2.485, 1.5, 14.87], [5.569, 6.121, 22.763], [1.981, 5.85, 20.648], [-0.098, 8.058, 19.478], [5.921, 0.758, 16.398], [2.338, 8.661, 19.92], [2.069, 7.56, 24.288], [5.878, 7.824, 16.096], [5.568, 0.872, 22.761], [9.069, 7.56, 24.287], [7.849, 8.333, 18.986], [5.719, 3.284, 20.434], [3.817, 4.707, 22.28], [7.358, 4.542, 20.195], [7.319, 9.958, 22.276], [-0.165, 5.699, 16.231], [3.817, 9.957, 22.278], [10.385, 2.854, 18.415], [2.067, 10.002, 24.236], [2.068, 0.872, 22.762], [0.32, 7.235, 22.472], [9.069, 0.872, 22.76], [5.569, 2.311, 24.286], [5.568, 4.753, 24.238], [3.889, 9.308, 17.159], [3.408, 5.96, 18.48], [7.319, 3.456, 23.862], [3.819, 1.985, 22.472], [9.05, 6.043, 20.589], [3.819, 7.233, 22.475], [7.317, 4.708, 22.278], [2.066, 4.752, 24.238], [5.65, 1.977, 18.936], [9.069, 6.121, 22.763], [7.238, 9.866, 20.182], [9.353, 7.331, 17.101], [5.59, 0.64, 20.69], [1.75, 6.986, 18.983], [3.849, 9.949, 20.153], [9.069, 4.75, 24.235], [3.107, 7.795, 14.947], [0.409, 9.852, 20.142], [5.57, 10.002, 24.235], [0.203, 4.372, 20.172], [3.971, 4.706, 20.03], [3.819, 3.456, 23.863], [5.254, 3.838, 14.006], [0.656, 1.862, 14.252], [0.647, 10.713, 18.327], [3.838, 0.953, 18.798], [7.748, 5.738, 18.522], [4.432, 3.535, 18.357], [8.713, 1.432, 16.649], [9.092, 10.663, 20.57], [8.11, 5.105, 12.254], [9.011, 3.472, 20.536], [3.606, 4.547, 16.558], [10.026, 8.933, 14.199], [7.031, 0.468, 18.624], [8.885, 6.965, 18.805], [2.412, 2.281, 16.75], [5.198, 7.474, 14.055], [7.976, 9.625, 12.936], [2.638, 8.778, 16.177], [10.298, 6.354, 14.373], [7.828, 9.636, 16.296], [5.116, 5.3, 14.909], [8.923, 2.892, 17.521], [1.404, 7.921, 17.069], [10.071, 9.513, 16.465]]}, "notes_on_the_results": {"known_limit": "Where our DFT code holds a lanthanide's 4f shell in the core, it uses pslibrary's PAW files with an added f projector. That projector was set by agreement with VASP, so a repeat in VASP isn't wholly independent. "}, "run_times": ["melt and quench of 2 cells with the learned potential PET-MAD, 64 runs (168 atoms): 2,203 to 5,305 s each on 4 vCPUs (AMD EPYC, Intel Xeon).", "r²SCAN relaxation in our DFT code, 128 runs (168 atoms): 153 to 782 s each on 16 vCPUs (AMD EPYC, Intel Xeon).", "HSE06 single point in our DFT code, 4 runs (168 atoms): 536 to 917 s each on 16 vCPUs (AMD EPYC)."]}